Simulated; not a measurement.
{"formula": "Sr2CaMoO6", "space_group": "P2_1/c", "property": "point defect", "of": {"defect": "Tm on Ca's site"}, "method": {"name": "HSE06 supercell at one k-point, with the atoms held where r²SCAN left them after a search in PBEsol, and corrected for its size, with the 4f electrons of Tm held in the core, as many as Tm³⁺ has", "program": "VASP 6.6.1, with our DFT code for the band gap and the permittivities, and pydefect 0.10.1 for the correction", "known_error": "This sort of defect wasn't checked systematically, but donors' levels deeper than 0.1 eV were 0.3 eV from measured ones on average, and anion vacancies' 0.5 eV; any level at which the 4f shell of Tm gains or loses an electron is missing, and so is any charge that needs one."}, "notes": ["Charges from +1 to −1 were calculated, in a supercell of 80 atoms whose images lie 11.5 Å apart. There, at one mean-value k-point, away from Γ, VASP relaxed ten defect structures with PBEsol, and then, with r²SCAN, the best at each charge that the defect held. A relaxation stops, often at its first step in the second functional, once it is predicted to gain under 4 meV more in the first or 8 meV in the second, and that gain is counted. One that runs out of steps may have up to 50 meV left. The size correction (after Kumagai and Oba) uses a static permittivity of 21 to 25 by axis.", "Only the nearest neighbours are listed, so longer bonds may be left out.", "In such a compound of Mo, HSE06's gap may be too wide as well as too narrow, and the levels' depths err with it.", "The remaining notes are on the crystal's structure and ground state.", "The gap in r²SCAN is typically 20 to 30% too narrow, by our tests."], "caution": "Some of these results are doubtful; see the notes after them.", "values": {"host_band_gap_eV": 3.78, "stable_charges": [1, 0], "further_charges_may_be_stable": true, "transition_levels": [{"charges": "+1/0", "above_valence_band_eV": null, "below_conduction_band_eV": null}]}, "structure": {"cell": {"a": 5.749, "b": 5.871, "c": 9.979, "beta": 124.98}, "sites": [["Sr", "4e", 0.2583, 0.044, 0.7486], ["Ca", "2a", 0, 0, 0], ["Mo", "2d", 0.5, 0, 0.5], ["O", "4e", 0.191, 0.0268, 0.2733], ["O", "4e", 0.2714, 0.687, 0.04], ["O", "4e", 0.3644, 0.2322, 0.0475]], "relaxed_in": "r²SCAN", "starting_structure": "a measured one from the Crystallography Open Database"}, "ground_state": {"method": "r²SCAN", "program": "our DFT code", "energy_above_hull_meV_per_atom": 0, "magnetic_order": "none"}, "notes_on_the_results": {"notes": ["VASP then ran HSE06 on two of the defect's structures and on the perfect cell, with the atoms held. Those are the states that were stable in r²SCAN or might become so, and the hybrid hasn't tested any other charge. The valence-band top is the perfect cell's highest level, moved by r²SCAN's step from its k-point to the true top, and the gap of 3.8 eV is HSE06's by our DFT code.", "As the Fermi level rises through the gap, the defect's charge goes from +1 to 0. (+1/0) isn't settled: at a charge of 0, the study in r²SCAN, with self-interaction taken out, traps its electron, and the hybrid binds it less than that study does, and by under 0.6 eV if at all, on a structure from that study. It isn't known whether the defect can turn negative.", "Counting from the valence-band top, the study from r²SCAN's energies, in the same gap, has (+1/0) at 3.18 eV. That study's energy at a charge of 0 isn't plain r²SCAN's, whose self-interaction tends to spread a carrier. The trapped electron's energy is taken from its orbital, as calculated in the same structure without that carrier.", "At a charge of +1, it has 6 O at 2.22 Å, where Ca had 6 O at 2.30 Å.", "With self-interaction taken out, the study in r²SCAN traps an electron 0.60 eV from the conduction-band bottom, at a charge of 0. Methods can differ by half an eV or more on such a carrier, even on one structure.", "The 4f electrons of Tm are held in the core, so any band edge, level or trapping that they would bring is left out. At a charge of −1 the extra electrons spread widely from each of the search's usual starting structures that settled in PBEsol, whose conduction band lies too low. So four distorted starting structures were relaxed again at a k-point where that band lies 0.11 eV higher. None gave a settled structure with those electrons localised in the gap. A DX centre isn't ruled out.", "These further numbers aren't settled. A state at a charge of 0 isn't counted, since a carrier is bound less than in r²SCAN with its self-interaction taken out. If it is counted, then by HSE06's own states, at +1 and 0, (+1/0) lies 0.26 eV below the conduction-band bottom.", "No starting structure put a second electron into the first one's distortion, so a state with two may lie lower than any here, which would deepen its level or add one."]}, "run_times": {"this_property": ["Our DFT code, r²SCAN single point (20 atoms, 36 k-points): 19 s on 4 vCPUs (AMD EPYC).", "Our DFT code, HSE06 single point with band energies (20 atoms, 36 k-points, bands at 6 k-points): 3.0 min on 16 vCPUs (AMD EPYC).", "Our DFT code, r²SCAN single point with band energies (20 atoms, 64 k-points, bands at 4 k-points): 29 s on 4 vCPUs (AMD EPYC).", "Our DFT code, r²SCAN DFPT Γ-point phonons, permittivity and Born charges with their ground state (20 atoms, 60 k-points, further k-points of its own for the field's response): 63 s on 16 vCPUs (AMD EPYC).", "pydefect, finite-size charge corrections, 15 runs: 2 to 3 s each on 4 vCPUs, summing to 34 s.", "Its runs, timed or not, include those on the perfect crystal, and the semilocal search for the defect's structures."]}}